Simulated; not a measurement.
{"formula": "KMnCl3", "space_group": "Pnma", "property": "electronic permittivity and Born charges", "method": {"name": "HSE06 perturbation theory, with the ions held, on the structure from r²SCAN+U (U = 1.7 eV on Mn), in its magnetic order", "program": "dft", "known_error": "In our tests of HSE06 on 15 magnetic insulators, beside four in which it gave no value or didn't finish, the electronic permittivity was typically 6% from the measured one, and no crystal's mean error was much over 10%, except in two compounds of Eu, whose values were 20 and 51% too high."}, "notes": ["The indices and the reflectance, at normal incidence, hold well below the gap and above the vibrations, and the polarisability is by Clausius and Mossotti's relation. A single permittivity is a mean over directions, and the single index and the reflectance follow from the mean electronic permittivity. The principal indices are listed lowest first, and the birefringence is their spread.", "Tensors have x along a and y in the plane of a and b, and a Born tensor is that of the atom at its site's listed position, with a row for each direction of the field. An element's sites are numbered in the structure's order.", "The structure's stability wasn't tested in HSE06.", "The remaining notes are on the crystal's structure and ground state.", "In our tests on five chlorides and bromides, the gap in r²SCAN with a U was up to 1.5 eV too narrow.", "r²SCAN+U can choose the wrong magnetic order, or give one to a crystal that really has none."], "caution": "The crystal's structure or ground state is in some doubt; see the notes after the results.", "values": {"electronic_permittivity": 2.95, "refractive_index": 1.72, "principal_refractive_indices": [1.714, 1.718, 1.719], "birefringence": 0.006, "reflectance_below_the_gap": 0.07, "electronic_polarisability_Å3_per_formula_unit": 11.7, "electronic_permittivity_tensor": [[2.95, 0, 0], [0, 2.96, 0], [0, 0, 2.94]], "born_charges_e": [{"site": "K", "mean": 1.21, "tensor": [[1.2, 0, 0.05], [0, 1.23, 0], [0.04, 0, 1.21]]}, {"site": "Mn", "mean": 2.57, "tensor": [[2.58, -0.01, -0.12], [-0.01, 2.58, -0.12], [0.12, 0.15, 2.54]]}, {"site": "Cl1", "mean": -1.26, "tensor": [[-0.81, 0, -0.04], [0, -2.08, 0], [0, 0, -0.88]]}, {"site": "Cl2", "mean": -1.26, "tensor": [[-1.49, 0.02, 0.59], [0.02, -0.87, -0.01], [0.59, -0.02, -1.43]]}]}, "structure": {"cell": {"a": 7.136, "b": 9.994, "c": 6.98}, "sites": [["K", "4c", 0.0546, 0.25, 0.4852], ["Mn", "4a", 0, 0, 0], ["Cl", "4c", 0.4917, 0.25, 0.5687], ["Cl", "8d", 0.2068, 0.5349, 0.7055]], "relaxed_in": "r²SCAN+U (U = 1.7 eV on Mn)", "starting_structure": "a calculated one from the Materials Project"}, "ground_state": {"method": "r²SCAN+U", "program": "dft", "energy_above_hull_meV_per_atom": 5, "magnetic_order": "antiferromagnetic"}, "notes_on_the_results": {"notes": ["The remaining notes are on the crystal's structure and ground state.", "The crystal lies 5 meV per atom above another structure of this formula, one from the Materials Project in space group Pnma too but with its atoms arranged differently."]}, "run_times": {"this_property": ["HSE06 single point (20 atoms, 8 k-points, spin-polarised): 51 s on 16 vCPUs (Intel Xeon).", "HSE06 DFPT permittivity and Born charges with their ground state (20 atoms, 8 k-points, further k-points of its own for the field's response, spin-polarised): 7.3 min on 32 vCPUs (Intel Xeon).", "Together these used 4.1 vCPU-hours."]}}